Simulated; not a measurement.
{"formula": "TlMgUCl6", "space_group": "P-31c", "property": "refractive index and optical absorption", "method": {"name": "r²SCAN+U by independent particles, moved to HSE06's gap, without excitons, local fields, phonons or spin–orbit coupling", "program": "dft", "known_error": "We have no test on magnets, and in our tests on 54 other crystals with direct gaps over 1.2 eV, it missed the refractive index measured below the gap by 3% on average."}, "notes": ["In a magnet one shift for all transitions is crude, and those within an ion's own shell, which colour many such crystals, are missing. With Tl and uranium, spin–orbit coupling could lower the edge by anything from almost nothing to about 1.2 eV, and no value from this spectrum is corrected for that. If p, d or f levels of Tl and uranium form a band edge, spin–orbit coupling mixes them, which can brighten a weak or forbidden transition, though not one that parity forbids. r²SCAN+U misplaces the f levels of uranium, so the transitions from or to them are unreliable.", "Spin–orbit coupling, which is left out, splits a partly filled f shell, and may change the gap and this spectrum markedly.", "The onsets share the error of HSE06's gap. We have no test on such magnets, and in our tests on four magnetic dioxides of actinides HSE06 missed the measured gap by 0.3 eV on average.", "The remaining notes are on the crystal's structure and ground state.", "The ground state's moments on uranium are the spins alone, without the orbital moments that spin–orbit coupling brings. The real moments on uranium, and their order, may be quite different, or they may vanish.", "In our tests on UO₂, CeO₂ and CeF₃, the gap in r²SCAN+U was about 1 to 3 eV too narrow (against the measured gaps in Chen and Kaltsoyannis, J. Phys. Chem. C 126, 11426, 2022; Lukens et al., Chemical Science, 2023; and Itoh et al., Journal of Luminescence, 2009).", "With spin–orbit coupling a gap in r²SCAN+U is usually too narrow, so it needn't be nearer the real one than the gap without.", "r²SCAN+U can choose the wrong magnetic order, or give one to a crystal that really has none."], "caution": "The crystal's structure or ground state is in some doubt; see the notes after the results.", "structure": {"cell": {"a": 6.947, "c": 13.617}, "sites": [["Tl", "2b", 0, 0, 0], ["Mg", "2c", "1/3", "2/3", 0.25], ["U", "2d", "2/3", "1/3", 0.25], ["Cl", "12i", 0.0276, 0.3844, 0.1415]], "relaxed_in": "r²SCAN+U (U = 1 eV on uranium)", "starting_structure": "a calculated one from the Alexandria database"}, "values": {"refractive_index_at_long_wavelengths": 1.77, "electronic_permittivity": 3.13, "refractive_index_at_589_nm": 1.82, "refractive_index_at_589_nm_by_polarisation": {"across c": 1.82, "along c": 1.8}, "birefringence_at_long_wavelengths": 0.02, "birefringence_at_589_nm": 0.024, "abbe_number": 18, "onset_of_direct_absorption_at_1_per_μm_eV": 3.1, "onset_above_band_gap_eV": 0.01, "onset_of_direct_absorption_at_10_per_μm_eV": 3.42, "direct_absorption_at_589_nm_per_μm": 0, "efficiency_of_an_ideal_solar_cell_0.5_μm_thick_by_direct_absorption_percent": 3.3}, "ground_state": {"method": "r²SCAN+U", "program": "dft", "energy_above_hull_meV_per_atom": 49, "magnetic_order": "ferromagnetic", "kind_of_order_is_decided_in_this_method": false}, "notes_on_the_results": {"notes": ["Every transition is moved up by 0.59 eV, which makes the least direct gap 3.10 eV, as in HSE06. That is also its band gap, to within 0.02 eV.", "The transition across r²SCAN+U's least direct gap, at M, is weak: its Kane energy 2|p|²/m is 0.11 eV, as a mean over polarisations (0.10 across c and 0.13 along c). That is summed over the 6 transitions within about 0.03 eV of the lowest. No transition at that point up to 3.0 eV higher has a mean Kane energy of 1 eV.", "Up to 10 eV, the mean ε₂, smoothed by 0.1 eV, has peaks of 1.1 at 3.5 eV and 4.9 at 7.2 eV.", "Sunlight (AM1.5G) offers 1.4 mA/cm² above the band gap of 3.09 eV, of which a film 500 nm thick on a mirror, with no reflection at its front, absorbs 1.3. With only the radiative loss of a perfect absorber with that gap, a film's efficiency would be 3.3%.", "The remaining notes are on the crystal's structure and ground state.", "The magnetic order is undecided, since the lowest states are too close to rank with confidence."]}, "run_times": {"this_property": ["HSE06 single point with band energies (18 atoms, 18 k-points, bands at 4 k-points, spin-polarised): 4.9 min on 16 vCPUs (Intel Xeon).", "HSE06 single point with band energies (18 atoms, 18 k-points, bands at 4 k-points, spin-polarised): 3.3 min on 32 vCPUs (Intel Xeon).", "PBEsol+U single point, 8 runs (18 atoms, 12 k-points, spin-polarised): 30 s to 11 min each on 4 vCPUs (Intel Xeon), summing to 53 min.", "PBEsol+U search for the lowest filling of the orbitals (18 atoms, 12 k-points, spin-polarised, light settings): 18 min on 4 vCPUs (Intel Xeon).", "r²SCAN+U single point with independent-particle optics, 2 runs (18 atoms, 75 k-points, spin-polarised): 59 s (1 k-point for the optics, 65 empty bands) and 7.5 min (123 empty bands, k·p interpolation between the k-points) on 16 vCPUs (Intel Xeon).", "Together these used 10 vCPU-hours."]}}